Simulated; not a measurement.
{"material": "amorphous SiO₂/largely crystalline HfO₂ with an oxide layer of 75% Ge and 25% Th", "family": "dipole layers between amorphous silica and largely crystalline hafnia", "design": {"dopant": "Ge", "codopant": "Th", "share": 25}, "added_cations_1e14_per_cm2": {"Ge": 5.44, "Th": 1.81}, "method": "Learned potentials made this structure. NEP89 quenched the two films, and PET-MAD relaxed them, and then, with every mass set to 25 u, melted the middle of the stack at 5000 K, held it at 3200 K for 4.5 ps, cooled it to 1400 K in 9 ps and then to 100 K, and relaxed it. r²SCAN in our DFT code at 500 eV (PAW, Γ point, dipole correction) then relaxed it for up to 12 steps, towards 0.12 eV/Å. Atoms tagged 0 stayed where the potentials put them, and those tagged 2 moved as one body. The undoped stacks' and crystalline oxides' values were calculated beforehand in our DFT code, with the same PAW files. A threshold shift is the vacuum step of a blank, which is the same stack with a layer of HfO₂, less this stack's.", "check_against_measurements": {"summary": "This method missed its check against measured shifts twice. At first, against the stack with no layer, only three of La, Al, Y, Mg and Sc had the right sign, where four were asked. The blank was brought in after that, and Ti, Ta, Sr and three lanthanides were tried, the last with Y standing in for them in the melt. Differences between layers were then 0.32 V off (root mean square), where 0.25 was allowed and predicting no change gives 0.44. Against the blank, ten of the 11 shifts were too negative, and two of the three measured as positive weren't reproduced. The most negative shift was about twice the largest reported for it, and for the four new elements with negative measured shifts, differences were no better than predicting none. So the check supports a large change's direction, and not its size. Most measured doses are unknown, and two values are inferred from abstracts. The other elements, and the gap, thickness and energy, are unchecked.", "properties": {"threshold shift": {"bar": "missed, with differences between layers 0.32 V off, where 0.25 was allowed and predicting no change gives 0.44, and two of three measured positive shifts not reproduced", "least_change_taken_as_resolved": "0.75 V"}}}, "limits": "There is no silicon channel, gate metal or fixed charge, and the layer was put at the interface by hand. The potentials have no explicit long-range electrostatics. PET-MAD's energies favour large dipoles more than r²SCAN's do, so it probably exaggerates differences between layers. The slab's free faces can set its gap. The melt's height is fixed by an assumed volume for each oxide, which the added thickness mostly repeats.", "zero_of_the_shifts": "The blank only adds HfO₂ to HfO₂, which should shift nothing, yet its vacuum step lies 0.26 ± 0.05 V from that of the stack with no layer, for an unknown cause. So the zero of these shifts is unsure by about that much, and those from the blank were mostly more negative than the measured ones. This layer's mean shift is negative from the blank and positive from the stack with no layer, so the calculation doesn't show which way it moves a threshold.", "cells": 124, "threshold_shift_V": {"mean": -0.106, "standard_error": 0.07}, "added_thickness_angstrom": {"mean": 2.785, "standard_error": 0.026}, "slab_gap_r2SCAN_plus_HSE06_opening_eV": {"mean": 4.874, "standard_error": 0.063}, "energy_per_cation_from_crystalline_oxide_eV": {"mean": 0.332, "standard_error": 0.029}, "single_cells_shifts_V": [0.68, -0.31, -1.81, -0.44, -1.16, 0.85, 0.36, -0.62, -0.23, -1.29, 0.37, -1.14, -0.35, -0.44, 1.0, -0.51, -1.05, -1.56, -1.02, 1.29, 0.93, 0.65, -0.0, 0.09, 0.03, 0.11, 0.07, 0.01, 0.8, -0.26, -0.06, 0.02, 0.69, -0.83, -0.03, 0.4, -1.2, -0.11, -0.08, -0.07, -0.74, -1.42, -1.24, 0.55, 0.14, 0.48, 0.76, -0.57, -0.96, -0.35, 0.24, -1.99, 0.21, 0.71, -0.54, 0.9, 0.46, -0.07, -0.56, -0.75, 0.27, -0.17, 0.49, -0.48, 0.33, 0.04, -0.83, -0.45, 0.9, 0.2, 0.75, -0.27, -1.93, 0.22, -1.13, -0.44, -0.96, 0.19, -0.38, -0.25, -0.83, -2.26, 0.93, 0.63, -0.17, 0.18, -0.18, 0.52, 1.68, 0.01, 1.1, -0.33, -0.33, 0.3, 3.02, -0.65, -0.83, -0.43, 1.16, 0.22, -0.78, -0.19, 0.03, -0.73, 0.69, -0.03, -0.04, -0.87, -0.06, -0.06, 1.08, -0.46, 0.27, -0.2, -0.65, 0.01, -1.02, 0.42, 1.25, 0.16, 0.29, -0.34, -0.18, -0.59], "report": "Means over 124 cells, each ± its standard error. Learned potentials melted, quenched and relaxed them, and r²SCAN relaxed their middles further.\nLeft out: 3 because the gap was under 0.2 eV; 1 because an atom of the melt reached an outer face.\nThreshold shift from the blank: −0.11 ± 0.07 V. Single cells scatter by 0.78 V, with quartiles of −0.56, −0.07 and +0.34 V.\nThat is a dipole of −0.04 ± 0.03 D for each added cation, counted positive where the hafnia's side is positive.\nFrom the stack with no layer, the shift would be +0.17 ± 0.08 V. The check against measurements didn't settle which zero is better. The two zeros give opposite signs here.\nFormal ionic charges on the same atoms, with no electronic screening, would give −0.69 ± 0.38 V from the blank.\nIn 4 of the cells, HSE06 at fixed atoms moves the shift by −0.03 ± 0.03 V. That isn't included.\nNo measured shift was compared for Ge.\nNo measured shift was compared for Th.\nGe: effective coordination number 4.1, with Ge–O bonds of 1.77 Å. Of its oxygens, 30% also bind Si and 52% Hf. Its depths have a standard deviation of 2.0 Å.\nTh: effective coordination number 5.4, with Th–O bonds of 2.32 Å. Of its oxygens, 29% also bind Si and 57% Hf. Its depths have a standard deviation of 1.9 Å.\nAgainst the stack with no layer, Si–O–Si bridges change by −1.5 ± 0.2 a cell, and oxygens on just one Si by +3.2 ± 0.4. Against the blank, whose HfO₂ itself opens about two bridges, they change by +0.5 ± 0.2 and −1.0 ± 0.4.\nCells with an O–O bond: 2.\nThickness added to the stack with no layer: +2.78 ± 0.03 Å. The melt was held 2.73 Å taller, by an assumed 37.6 Å³ for each added cation with its oxygen, so this thickness mostly repeats an input.\nGap of the whole slab: 4.87 ± 0.06 eV, against 5.10 in the blank. It is r²SCAN's mean of 3.78 eV, plus the 1.09 eV that HSE06 adds in 4 of the cells.\nIn r²SCAN the highest filled state lies 94% on O, with 30% in the two unmelted outer layers. In r²SCAN the lowest empty state lies 52% on O, 27% on Hf, 15% on Ge, with 29% in the two unmelted outer layers. A state's shares are as our DFT code divides it among the atoms, and another division would give other shares.\nEnergy to take in a cation from GeO₂ (space group 136, relaxed in r²SCAN in VASP) and ThO₂ (space group 225, relaxed in r²SCAN in VASP): +0.33 ± 0.03 eV. It includes what the fast quench leaves in the glass.\nr²SCAN's root mean square force on the melted atoms was 0.19 eV/Å before it relaxed them. The largest force left in a cell has a median of 0.10 eV/Å, and is at most 1.90.", "run_times": ["melt and quench of 2 cells with the learned potential PET-MAD, 64 runs (168 atoms): 2,076 to 5,942 s each on 4 vCPUs (AMD EPYC, Intel Xeon).", "r²SCAN relaxation in our DFT code, 127 runs (168 atoms): 163 to 1,431 s each on 16 vCPUs (AMD EPYC, Intel Xeon).", "HSE06 single point in our DFT code, 4 runs (168 atoms): 518 to 877 s each on 16 vCPUs (AMD EPYC, Intel Xeon)."]}